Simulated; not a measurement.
{"formula": "Na3Ca2NpS6", "space_group": "C2/m", "property": "electric field gradients and quadrupole couplings", "method": {"name": "r²SCAN", "program": "dft", "known_error": "In our tests on 74 crystals, none a known magnet or with a U, 83 quadrupole couplings lay typically 10% from the measured ones, but small ones can be far off, and in four salts with nearly degenerate d orbitals Fe's Mössbauer splittings were mostly 1.6 to 3 times too large."}, "notes": ["The gradients are for atoms at rest. Vzz is the tensor's principal value of largest size. A coupling is the size of eQVzz/h, for the isotope's tabulated quadrupole moment Q (Stone, IAEA, INDC(NDS)-0833, 2021). A site's number counts its element's sites in the structure's order.", "Spin–orbit coupling is left out, which can move the gradients at and beside Np. In our tests it moved some heavy elements' by next to nothing, and Bi's in Bi₂Se₃ by over half.", "The gradients are those of the magnetic state, whose order, uneven filling of the orbitals or slight distortion can give a site a gradient or an asymmetry that the structure's symmetry forbids. Where it makes a site's atoms differ, the largest is given. An NQR line leaves out the hyperfine field of that order, which would split it.", "The remaining notes are on the crystal's structure and ground state.", "A partly filled 5f shell has several states in r²SCAN, and a calculation can end in one that is up to 0.1 eV per atom above the lowest, with another gap and another ranking of the magnetic orders.", "The ground state's moments on neptunium are the spins alone, without the orbital moments that spin–orbit coupling brings. The real moments on neptunium, and their order, may be quite different, or they may vanish.", "r²SCAN puts the filled 5f levels of neptunium too high and the empty ones too low, so the real gap may be much wider than r²SCAN's.", "r²SCAN can choose the wrong magnetic order, or give one to a crystal that really has none."], "caution": "The crystal's structure or ground state is in some doubt; see the notes after the results.", "structure": {"cell": {"a": 6.965, "b": 12.014, "c": 6.961, "beta": 109.37}, "sites": [["Na", "2a", 0, 0, 0], ["Na", "4g", 0, 0.3312, 0], ["Ca", "4h", 0, 0.1674, 0.5], ["Np", "2d", 0, 0.5, 0.5], ["S", "4i", 0.2634, 0, 0.7243], ["S", "8j", 0.2344, 0.3438, 0.7305]], "relaxed_in": "r²SCAN", "starting_structure": "a calculated one from the Alexandria database"}, "values": {"sites": {"Na1": {"Vzz_1e21_V_per_m2": 0.79, "asymmetry": 0.51, "Vzz_axis": "towards a neighbouring S", "isotope": "23Na", "quadrupole_coupling_size_MHz": 1.98, "highest_NQR_line_MHz": 1.03}, "Na2": {"Vzz_1e21_V_per_m2": -0.4, "asymmetry": 0.07, "Vzz_axis": "at 13° to its shortest bond (to S)", "isotope": "23Na", "quadrupole_coupling_size_MHz": 1.01, "highest_NQR_line_MHz": 0.506}, "Ca": {"Vzz_1e21_V_per_m2": 0.85, "asymmetry": 0.04, "isotope": "43Ca", "quadrupole_coupling_size_MHz": 0.837, "highest_NQR_line_MHz": 0.179}, "Np": {"Vzz_1e21_V_per_m2": null}, "S1": {"Vzz_1e21_V_per_m2": 2.08, "asymmetry": 0.32, "isotope": "33S", "quadrupole_coupling_size_MHz": 3.49, "highest_NQR_line_MHz": 1.77}, "S2": {"Vzz_1e21_V_per_m2": 2.03, "asymmetry": 0.42, "isotope": "33S", "quadrupole_coupling_size_MHz": 3.4, "highest_NQR_line_MHz": 1.75}}}, "ground_state": {"method": "r²SCAN", "program": "dft", "energy_above_hull_meV_per_atom": 17, "magnetic_order": "ferromagnetic", "kind_of_order_is_decided_in_this_method": false}, "notes_on_the_results": {"notes": ["In 10²¹ V/m², Vzz comes out as +4.37 (asymmetry 0.39) at Np. That isn't given as a value, since the f shell may be partly filled, and this calculation can't be relied on for which of its orbitals are filled.", "The remaining notes are on the crystal's structure and ground state.", "The magnetic order is undecided, since the states that were compared may fill their orbitals differently."]}, "run_times": {"this_property": ["r²SCAN single point with electric field gradients (12 atoms, 135 k-points, spin-polarised): 30 s on 16 vCPUs (AMD EPYC)."]}}